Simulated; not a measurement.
{"formula": "Ba3Ir2O7", "space_group": "I4/mmm", "property": "orbital make-up of the electronic states", "method": {"name": "r²SCAN, with Löwdin's projections of the states", "program": "our DFT code", "known_error": "In our tests on 61 crystals, our DFT code and VASP agreed within 0.05 eV on a centre and 1 point on a share nine times in ten, but another choice of orbitals often changes a share by 10 to 60% of itself, and typically moves a centre by 0.1 eV, or by 0.3 for an early metal's d and 0.7 for a metal's p."}, "notes": ["Our DFT code projects the states on free atoms' orbitals, made orthogonal by Löwdin's method, and our own script averages over energy, so counts and shares are approximate.", "A shell's centre is the mean energy of the middle 80% of its filled states, over all its element's atoms, and its marks are the means around their 10% and 90% points. Its count includes its share of the bonds, so a formally empty shell has one too.", "What a shell has below the lowest energy that is counted, as in the 2s bands of N, O and F, is left out, so its count can be short.", "Energies are from the Fermi level, and states are counted down to −12 eV, or −17 for Ba 5p. A shell may have gaps between its marks, so its centre is a mean and needn't be a level. Weight in a distant band can pull a mark far out, and the centre too.", "Densities of states are of both spins, and are converged to about 5%, except beside narrow peaks and in dips. Those at the Fermi level are averaged over about 0.1 eV, so beside a steep edge they take in its tail.", "The rest of the states lies in shells that aren't named, such as most elements' outer s, or in no orbital, as between the atoms. Most metals' empty p shells aren't projected on, so their neighbours' counts and shares take in part of that weight.", "The empty d shell of Ba is projected on for the shares, and not for the counts.", "The d shell of Ba is wide enough to take in part of the neighbours' states, so its weight at the Fermi level can be too high.", "These states are calculated without spin–orbit coupling, which would split Ba 5p and Ir 5d.", "The remaining notes are on the crystal's structure and ground state.", "Without a U, r²SCAN can turn an insulating oxide or halide with moments into a metal.", "The magnetic orders were compared without spin–orbit coupling, which is strong on Ir, and can change which is lowest.", "r²SCAN can give a metal moments that are too large, or that the real one lacks, and can choose the wrong order."], "values": {"filled_shells": {"Ba 5p": {"electrons_per_atom": 5.9, "centre_eV": -12.08, "lower_mark_eV": -12.5, "upper_mark_eV": -10.5}, "Ir 5d": {"electrons_per_atom": 6.7, "centre_eV": -3.87, "lower_mark_eV": -7.2, "upper_mark_eV": -0.4}, "O 2p": {"electrons_per_atom": 5.0, "centre_eV": -3.87, "lower_mark_eV": -6.9, "upper_mark_eV": -1.3}}, "states_at_the_fermi_level_per_eV_per_atom": 0.42, "mean_states_per_eV_per_atom_in_ranges_from_the_fermi_level": {"−1.5 to 0 eV": 0.48, "−0.3 to 0 eV": 0.55, "0 to 0.3 eV": 0.37, "0 to 1.5 eV": 0.2}, "shares_at_the_fermi_level_percent": {"Ir 5d": 56, "O 2p": 37, "Ba 5d": 4, "the rest": 3}, "states_at_the_fermi_level_per_eV_per_atom_of_its_element": {"Ba 5d": 0.072, "Ir 5d": 1.41, "O 2p": 0.27}}, "structure": {"cell": {"a": 4.014, "c": 21.484}, "sites": [["Ba", "2a", 0, 0, 0], ["Ba", "4e", 0, 0, 0.1842], ["Ir", "4e", 0, 0, 0.4037], ["O", "2b", 0, 0, 0.5], ["O", "4e", 0, 0, 0.3095], ["O", "8g", 0, 0.5, 0.0958]], "relaxed_in": "r²SCAN", "starting_structure": "a calculated one from the Alexandria database"}, "ground_state": {"method": "r²SCAN", "program": "our DFT code", "energy_above_hull_meV_per_atom": 55, "magnetic_order": "antiferromagnetic"}, "notes_on_the_results": {"notes": ["Within 1.5 eV of the Fermi level the density of states, per eV and atom and averaged over about 0.1 eV, is highest (0.92) at −0.50 eV. It stays above half of that from −0.72 to −0.03 eV. Within 1.5 eV of the Fermi level it is lowest (0.12) at +0.95 eV.", "The remaining notes are on the crystal's structure and ground state.", "Spin–orbit coupling takes the ground state's largest spin moment from 0.34 to 0.13 μB."]}, "run_times": {"this_property": ["Our DFT code, r²SCAN single point with density of states, 2 runs (12 atoms, 9×9×9 k-mesh, 17×17×17 k-mesh for the density of states, spin-polarised): 85 s to 1.7 min each on 16 vCPUs (AMD EPYC).", "Of these, the runs added for the analysis of the shells (methods run: r²SCAN) used 28 vCPU-minutes.", "Of these, the runs added for the analysis of the Fermi level (methods run: r²SCAN) used 23 vCPU-minutes.", "A calculation may also rest on runs that weren't added for it."]}}